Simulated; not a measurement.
{"formula": "Dy3GaO6", "space_group": "Cmc2_1", "property": "phonon spectrum", "method": {"name": "harmonic phonons by finite displacements in r²SCAN", "program": "Our DFT code for the forces and phonopy 4.13 for the interpolation, with our own scripts for the force constants and sums", "known_error": "In our tests of r²SCAN on insulators without moments, the highest optical frequency at Γ, without any longitudinal shift, was typically 1.3% from the measured one (91 crystals) and the entropy at 298 K 1.2% (62), with nine in ten within about 6 and 4%, but one soft polar mode was 30% too low."}, "notes": ["The force constants are from frozen waves at 6 distinct wavevectors, on a superlattice that is at least 10 Å across.", "The LO–TO splitting is from Born charges and ε∞ found by perturbation theory in our DFT code with r²SCAN.", "The optical frequencies at Γ are without the shift of the longitudinal modes.", "The sums over the modes are given whether or not the crystal survives to each temperature, and leave out anharmonicity and thermal expansion.", "The sums also lack the part of the 4f electrons that are held in the core.", "An instability between the calculated wavevectors could be missed, as could a weak one to a uniform strain.", "The Debye temperature is that of a Debye spectrum with the same mean frequency, and can lie far from the usual one, which rests on the sound waves.", "The dispersion's lines are in the reciprocal axes of the conventional cell, and run from Γ up to the wave that doubles the primitive cell. A point with * is interpolated, which is least sure for the lowest branches, and can make a real mode imaginary. At ζ = 0 the longitudinal modes have their shift for that direction.", "Wavevectors q are in the reciprocal axes of the conventional cell. After ≡ comes the shortest equivalent one.", "Our tests of these vibrations against measurement had no crystal with a partly filled 4f shell in the core.", "The remaining notes are on the crystal's structure and ground state.", "Dy is calculated as trivalent, with its 4f electrons held in the core, so their moment and levels are left out. Its PAW file is pslibrary's, regenerated with an added f projector that was set by agreement with VASP.", "The gap in r²SCAN is usually too narrow, but the 4f levels that are left out, above all Pr's and Tb's, can really lie inside a wide gap, and make the real one narrower still."], "structure": {"cell": {"a": 8.828, "b": 11.065, "c": 5.399}, "sites": [["Dy", "4a", 0, 0.1023, 0], ["Dy", "8b", 0.1929, 0.3948, 0.0479], ["Ga", "4a", 0, 0.3069, 0.5787], ["O", "4a", 0, 0.284, 0.2423], ["O", "4a", 0, 0.4611, 0.7208], ["O", "8b", 0.1603, 0.0163, 0.2748], ["O", "8b", 0.158, 0.2365, 0.7567]], "relaxed_in": "r²SCAN", "starting_structure": "a measured one from the Crystallography Open Database"}, "values": {"has_imaginary_modes": false, "highest_frequency_cm-1": 687, "optical_frequencies_at_gamma_cm-1": [75, 100, 109, 114, 115, 117, 126, 130, 133, 135, 142, 161, 163, 174, 174, 183, 188, 197, 216, 225, 243, 247, 248, 254, 302, 310, 314, 319, 344, 353, 360, 361, 362, 362, 365, 375, 384, 394, 408, 423, 433, 433, 437, 459, 496, 529, 559, 570, 571, 585, 593, 596, 618, 623, 646, 649, 677], "highest_longitudinal_frequency_at_gamma_cm-1": 687, "frequencies_at_zone_boundary_cm-1": {"q = (1/2, 1/2, 0)": [60, 67, 67, 74, 98, 108, 113, 121, 124, 127, 129, 130, 137, 138, 143, 166, 175, 181, 184, 187, 202, 206, 218, 222, 246, 261, 273, 305, 320, 325, 340, 344, 346, 353, 360, 364, 374, 375, 384, 388, 402, 408, 421, 435, 451, 461, 500, 502, 523, 564, 577, 580, 582, 608, 612, 630, 631, 639, 671, 672], "q = (1, 0, 0) ≡ (0, 1, 0)": [63, 71, 73, 89, 99, 101, 101, 111, 113, 127, 130, 136, 151, 153, 160, 167, 177, 181, 181, 188, 192, 194, 200, 213, 242, 253, 254, 296, 296, 329, 333, 335, 346, 356, 376, 376, 381, 384, 386, 399, 401, 408, 417, 429, 455, 457, 494, 510, 513, 566, 574, 597, 605, 610, 611, 615, 628, 632, 658, 686], "q = (0, 0, 1/2)": [67, 67, 78, 78, 90, 90, 103, 103, 117, 117, 129, 129, 144, 144, 170, 170, 185, 185, 192, 192, 200, 200, 230, 230, 256, 256, 296, 296, 300, 300, 322, 322, 353, 353, 369, 369, 374, 374, 409, 409, 427, 427, 448, 448, 455, 455, 522, 522, 525, 525, 565, 565, 574, 574, 595, 595, 661, 661, 672, 672], "q = (1, 0, 1/2)": [77, 77, 93, 93, 101, 101, 115, 115, 116, 116, 135, 135, 158, 158, 162, 162, 174, 174, 180, 180, 202, 202, 217, 217, 252, 252, 290, 290, 309, 309, 342, 342, 351, 351, 373, 373, 376, 376, 417, 417, 420, 420, 444, 444, 451, 451, 508, 508, 534, 534, 560, 560, 595, 595, 601, 601, 646, 646, 668, 668], "q = (1/2, 1/2, 1/2)": [79, 79, 91, 91, 100, 100, 110, 110, 119, 119, 124, 124, 148, 148, 168, 168, 183, 183, 185, 185, 198, 198, 223, 223, 264, 264, 294, 294, 316, 316, 338, 338, 356, 356, 363, 363, 377, 377, 399, 399, 418, 418, 444, 444, 460, 460, 518, 518, 528, 528, 563, 563, 577, 577, 608, 608, 653, 653, 667, 667]}, "dispersion_cm-1": {"(ζ, 0, 0)": {"ζ = 0": [0, 0, 0, 75, 100, 110, 114, 115, 117, 126, 130, 133, 135, 142, 161, 174, 174, 176, 183, 188, 197, 217, 225, 243, 247, 248, 256, 302, 310, 319, 341, 353, 360, 361, 361, 362, 365, 369, 384, 394, 407, 423, 425, 433, 437, 459, 495, 506, 529, 559, 570, 571, 585, 593, 618, 623, 646, 649, 661, 677], "ζ = 1/2*": [46, 47, 85, 95, 96, 98, 101, 114, 123, 126, 131, 133, 138, 146, 161, 164, 175, 177, 179, 185, 192, 211, 221, 225, 241, 264, 268, 303, 314, 334, 336, 344, 349, 353, 359, 371, 373, 377, 380, 398, 404, 406, 414, 429, 452, 465, 494, 508, 524, 569, 571, 576, 586, 601, 622, 623, 634, 637, 669, 675], "ζ = 1": [63, 71, 73, 89, 99, 101, 101, 111, 113, 127, 130, 136, 151, 153, 160, 167, 177, 181, 181, 188, 192, 194, 200, 213, 242, 253, 254, 296, 296, 329, 333, 335, 346, 356, 376, 376, 381, 384, 386, 399, 401, 408, 417, 429, 455, 457, 494, 510, 513, 566, 574, 597, 605, 610, 611, 615, 628, 632, 658, 686]}, "(0, ζ, 0)": {"ζ = 0": [0, 0, 0, 75, 100, 109, 115, 116, 117, 126, 130, 133, 135, 142, 161, 163, 174, 174, 184, 197, 199, 216, 225, 243, 247, 248, 254, 302, 310, 314, 344, 349, 360, 361, 362, 362, 365, 375, 384, 394, 407, 423, 430, 433, 433, 457, 496, 499, 530, 559, 571, 585, 592, 596, 618, 623, 633, 649, 653, 679], "ζ = 1/2*": [38, 42, 75, 82, 96, 104, 107, 114, 115, 125, 129, 132, 137, 146, 162, 166, 177, 179, 184, 189, 202, 204, 213, 225, 246, 255, 256, 298, 306, 320, 339, 341, 349, 354, 370, 372, 372, 377, 388, 398, 406, 410, 414, 435, 453, 457, 497, 503, 517, 566, 572, 586, 600, 602, 618, 620, 627, 645, 655, 683], "ζ = 1": [63, 71, 73, 89, 99, 101, 101, 111, 113, 127, 130, 136, 151, 153, 160, 167, 177, 181, 181, 188, 192, 194, 200, 213, 242, 253, 254, 296, 296, 329, 333, 335, 346, 356, 376, 376, 381, 384, 386, 399, 401, 408, 417, 429, 455, 457, 494, 510, 513, 566, 574, 597, 605, 610, 611, 615, 628, 632, 658, 686]}, "(0, 0, ζ)": {"ζ = 0": [0, 0, 0, 75, 100, 109, 114, 115, 117, 126, 130, 133, 135, 142, 161, 163, 174, 183, 188, 195, 198, 216, 225, 243, 247, 248, 254, 302, 314, 316, 319, 344, 353, 361, 362, 362, 365, 375, 384, 394, 399, 415, 433, 433, 437, 459, 496, 529, 534, 562, 570, 571, 585, 593, 596, 618, 646, 648, 677, 687], "ζ = 1/4*": [38, 42, 76, 92, 93, 102, 105, 105, 118, 119, 121, 130, 135, 143, 152, 171, 182, 185, 191, 204, 205, 206, 227, 231, 251, 256, 264, 301, 308, 314, 317, 344, 347, 360, 364, 365, 368, 376, 392, 407, 409, 432, 435, 435, 443, 461, 497, 524, 530, 561, 561, 571, 580, 583, 594, 609, 653, 653, 674, 682], "ζ = 1/2": [67, 67, 78, 78, 90, 90, 103, 103, 117, 117, 129, 129, 144, 144, 170, 170, 185, 185, 192, 192, 200, 200, 230, 230, 256, 256, 296, 296, 300, 300, 322, 322, 353, 353, 369, 369, 374, 374, 409, 409, 427, 427, 448, 448, 455, 455, 522, 522, 525, 525, 565, 565, 574, 574, 595, 595, 661, 661, 672, 672]}}, "density_of_states": {"bin_width_cm-1": 40, "percent_of_modes": [0, 4, 11, 9, 10, 5, 5, 4, 8, 8, 7, 4, 4, 3, 7, 4, 6, 0]}, "mean_frequency_cm-1": 328, "mean_frequency_by_element_cm-1": {"Dy": 144, "Ga": 253, "O": 432}, "debye_temperature_of_the_mean_frequency_K": 628, "widest_gap_cm-1": 25, "branch_groups": [{"branches": 46, "range_cm-1": [0, 468], "kinetic_energy_percent": {"O": 50, "Dy": 39, "Ga": 11}}, {"branches": 14, "range_cm-1": [493, 687], "kinetic_energy_percent": {"O": 93}}], "zero_point_energy_meV_per_atom": 60.9, "vibrational_free_energy_meV_per_atom": {"50 K": 61, "100 K": 59, "200 K": 49, "298 K": 31, "600 K": -62, "1000 K": -241}, "vibrational_entropy_J_per_K_mol_atoms": {"50 K": 1.5, "100 K": 5.6, "200 K": 14.1, "298 K": 21.3, "600 K": 36.6, "1000 K": 48.8}, "isochoric_heat_capacity_J_per_K_mol_atoms": {"50 K": 3.5, "100 K": 8.7, "200 K": 16.0, "298 K": 19.8, "600 K": 23.4, "1000 K": 24.4}, "isochoric_specific_heat_at_298_K_J_per_g_K": 0.302, "mean_on_site_force_constant_N_per_m": {"Dy": 249, "Ga": 366, "O": 194}, "rms_displacement_along_one_axis_at_298_K_Å": {"Dy": 0.063, "Ga": 0.066, "O": 0.075}, "rms_displacement_along_one_axis_at_0_K_Å": {"Dy": 0.03, "Ga": 0.036, "O": 0.054}, "rms_displacement_by_axis_at_298_K_Å": {"Dy": {"a": 0.063, "b": 0.064, "c": 0.062}, "Ga": {"a": 0.073, "b": 0.066, "c": 0.057}, "O": {"a": 0.078, "b": 0.075, "c": 0.073}}}, "ground_state": {"method": "r²SCAN", "program": "our DFT code", "energy_above_hull_meV_per_atom": 0, "magnetic_order_without_4f_moments": "none"}, "notes_on_the_results": {"notes": ["The zone's boundary is listed only where a wave doubles the cell. The softest mode there has 85% of its kinetic energy on Dy, and moves the atoms mostly along c. Dy moves furthest."]}, "run_times": {"this_property": ["Our DFT code, r²SCAN single point (20 atoms, 64 k-points): 26 s on 4 vCPUs (AMD EPYC).", "Our DFT code, r²SCAN single point, 145 runs: from 8 s (20 atoms, 64 k-points) to 32 s (40 atoms, 32 k-points) on 16 vCPUs (AMD EPYC), summing to 49 min.", "Our DFT code, r²SCAN DFPT permittivity and Born charges with their ground state (20 atoms, 48 k-points, 96-point k-mesh for the field's response in a reduced basis): 17 min on 4 vCPUs (AMD EPYC 7R43).", "phonopy, phonon spectrum and thermal properties from given force constants (20 atoms): 5 s on 4 vCPUs (AMD EPYC).", "phonopy, phonon density of states from given force constants (20 atoms): 3 s on 4 vCPUs (AMD EPYC).", "phonopy, phonon dispersion from given force constants (20 atoms): 2 s on 4 vCPUs (AMD EPYC).", "Together these used 14 vCPU-hours."]}}